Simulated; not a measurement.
{"formula": "Gd3YFe4O12", "space_group": "Pm", "property": "magnetic ground state among collinear orders", "method": {"name": "r²SCAN+U (U = 2.5 eV on Fe)", "program": "dft", "known_error": "On oxides and halides with a U in our tests, it told rightly whether a magnet has a net moment or is an antiferromagnet in 158 of 184, missed measured ordered moments by 0.3 μB on average, and gave an order to 10 of 11 that really have none. Its competing phases and elements may have used any of our builds. Put on one zero, their energies agreed within 0.13 meV per atom in nine of ten, but about one magnetic run in fifty ended in another state."}, "notes": ["The moments are spins alone, and a site's is that within a sphere whose radius is about 0.4 of its atom's shortest bond.", "A label such as Gd1 counts that element's sites, in the structure's order.", "In our tests on oxides, the gap in r²SCAN with a U missed measured ones by 0.5 eV on average, and was about as often too wide as too narrow."], "caution": "Some of these results are doubtful; see the notes after them.", "structure": {"cell": {"a": 5.332, "b": 7.671, "c": 5.615, "beta": 90.03}, "sites": [["Gd", "1a", 0, 0, 0], ["Gd", "1a", 0.4654, 0, 0.4983], ["Gd", "1b", 0.4998, 0.5, 0.6281], ["Y", "1b", 0.9647, 0.5, 0.1306], ["Fe", "2c", 0.4826, 0.2511, 0.0634], ["Fe", "2c", 0.9833, 0.2508, 0.5641], ["O", "1a", 0.5866, 0, 0.0972], ["O", "1a", 0.8786, 0, 0.599], ["O", "1b", 0.0876, 0.5, 0.5234], ["O", "1b", 0.3709, 0.5, 0.0278], ["O", "2c", 0.1794, 0.1962, 0.2621], ["O", "2c", 0.2883, 0.1965, 0.7608], ["O", "2c", 0.6809, 0.3057, 0.3633], ["O", "2c", 0.7891, 0.3072, 0.8676]], "relaxed_in": "r²SCAN+U (U = 2.5 eV on Fe)", "starting_structure": "a calculated one from the Materials Project"}, "values": {"magnetic_order": "ferrimagnetic", "kind_of_order_is_decided_in_this_method": false, "net_moment_μB_per_formula_unit": 7.0, "magnetisation_T": 0.36, "site_moments_μB": {"Gd1": 6.85, "Gd2": -6.85, "Gd3": 6.85, "Fe1": [3.93, -3.93], "Fe2": [3.93, -3.93]}, "list_of_orders": [{"order": "the ground state's order (spins opposed in all of the Fe1–Fe1 pairs at 3.83 Å, all of the Fe2–Fe2 pairs at 3.83 Å, all at 3.86 Å, all of the Gd1–Gd2 pairs at 3.75 Å and all of the Gd2–Gd3 pairs at 3.92 Å)", "energy_meV_per_magnetic_atom": -123}, {"order": "spins opposed in all of the Fe1–Fe1 pairs at 3.83 Å, all of the Fe2–Fe2 pairs at 3.83 Å, all at 3.86 Å, all of the Gd1–Gd2 pairs at 3.75 Å and none of the Gd2–Gd3 pairs at 3.92 Å", "energy_meV_per_magnetic_atom": -123}, {"order": "spins opposed in all of the Fe1–Fe1 pairs at 3.83 Å, all of the Fe2–Fe2 pairs at 3.83 Å, all at 3.86 Å, none of the Gd1–Gd2 pairs at 3.75 Å and all of the Gd2–Gd3 pairs at 3.92 Å", "energy_meV_per_magnetic_atom": -123}, {"order": "Fe opposed to Gd", "energy_meV_per_magnetic_atom": -11.8}, {"order": "parallel spins", "energy_meV_per_magnetic_atom": 0}]}, "ground_state": {"method": "r²SCAN+U", "program": "dft", "energy_above_hull_meV_per_atom": 1}, "notes_on_the_results": {"notes": ["By their coarse meshes of k-points, the list's energies can be several meV off.", "The magnetic order is undecided, since the lowest states are too close to rank with confidence. One of them has a net moment of 21.0 μB per formula unit, and the values are for another. Fe spins are opposed in all of the Fe1–Fe1 pairs at 3.82 Å and in all of the Fe2–Fe2 pairs at 3.82 Å. Gd spins are opposed in all of the Gd1–Gd2 pairs at 3.74 Å and in all at 3.76 Å. The pairs of Fe spins that O bridges at over 140° are Fe–O–Fe at 3.82 Å (144 to 145°) and 3.87 Å (145 to 147°), all opposed.", "This is the lowest state found from 58 collinear starts. The list's distances and energies, per Gd or Fe atom, are from rougher runs with fewer k-points, on the structure relaxed from parallel spins. With the two compared states relaxed and with the full k-points, this state lies 126 meV per Gd or Fe atom below parallel spins. The list leaves out further states, from −122 up."]}}